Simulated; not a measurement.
{"formula": "Y5PS4", "space_group": "I4/m", "property": "band gap", "method": {"name": "HSE06, without phonons or spin–orbit coupling", "program": "dft", "known_error": "In our tests HSE06 closed several narrow gaps, of up to 0.3 eV, and an optical one of 0.75 eV. A zero can also be false where the real crystal has a lower symmetry."}, "notes": ["The calculation keeps the crystal's symmetry, so it could miss a gap that needs orbitals or charges to order, or atoms to pair."], "values": {"band_gap_eV": 0.0}, "structure": {"cell": {"a": 8.795, "c": 5.553}, "sites": [["Y", "2a", 0, 0, 0], ["Y", "8h", 0.2052, 0.4009, 0], ["P", "2b", 0, 0, 0.5], ["S", "8h", 0.0984, 0.6985, 0]], "relaxed_in": "r²SCAN", "starting_structure": "a calculated one from the Alexandria database"}, "ground_state": {"method": "r²SCAN", "program": "dft", "energy_above_hull_meV_per_atom": 1, "band_gap_eV": 0.0, "magnetic_order": "none"}, "run_times": {"this_property": ["HSE06 single point with band energies (10 atoms, 81 k-points, bands at 6 k-points): 1.8 min on 16 vCPUs (AMD EPYC)."]}}